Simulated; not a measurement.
{"formula": "Ba2CdSbP", "space_group": "P2_1/m", "property": "spin–orbit splittings at the band edges", "method": {"name": "r²SCAN with spin–orbit coupling", "program": "dft", "known_error": "In our tests on 11 semiconductors with no atom heavier than tellurium, r²SCAN's split-off energies were typically 5% under the measured ones (in Carrier and Wei, arXiv:cond-mat/0403409), while its gaps are usually too narrow, and its spin splittings have had only one test against measurement (Sakano et al., arXiv:1205.3005)."}, "notes": ["The bands, and so the gap, were made self-consistent with spin–orbit coupling, with no atom moved.", "The crystal has an inversion, which with time reversal keeps every level twofold, so no band's spins are split.", "Coordinates of k are in the reciprocal axes of the conventional cell.", "The remaining notes are on the crystal's structure and ground state.", "Without spin–orbit coupling, a narrow gap in r²SCAN+rVV10 of a compound of Sb, Te, Hg or Tl can be too wide as well as too narrow."], "structure": {"cell": {"a": 8.009, "b": 4.708, "c": 9.767, "beta": 105.83}, "sites": [["Ba", "2e", 0.1748, 0.25, 0.3928], ["Ba", "2e", 0.2285, 0.25, 0.9689], ["Cd", "2e", 0.5189, 0.25, 0.7285], ["Sb", "2e", 0.6855, 0.25, 0.306], ["P", "2e", 0.8377, 0.25, 0.8261]], "relaxed_in": "r²SCAN+rVV10", "starting_structure": "a calculated one from the Alexandria database"}, "values": {"r²SCAN_gap_without_the_coupling_eV": 0.77, "r²SCAN_gap_with_the_coupling_eV": 0.73, "valence_top_at": "Γ", "conduction_bottom_at": "near k = (0.29, 0.5, −0.19)", "valence_spin_splitting_meV": 0, "valence_spin_splitting_coefficient_α_eV_Å": 0, "conduction_spin_splitting_meV": 0, "conduction_spin_splitting_coefficient_α_eV_Å": 0}, "ground_state": {"method": "r²SCAN+rVV10", "program": "dft", "energy_above_hull_meV_per_atom": 26, "magnetic_order": "none"}, "notes_on_the_results": {"notes": ["Without the coupling, neither edge is a threefold level that lies clear of the other bands, so no split-off energy is given."]}, "run_times": {"this_property": ["r²SCAN single point, 2 runs (10 atoms): 14 s (32 k-points) and 32 s (120 k-points) on 4 vCPUs (Intel Xeon).", "r²SCAN single point with band energies (10 atoms, 72 k-points, bands at 120 k-points): 9 s on 16 vCPUs (AMD EPYC).", "r²SCAN single point with band energies, 2 runs (10 atoms, 72 k-points): 23 s (bands at 10 k-points) and 28 s (bands at 15 k-points) on 4 vCPUs (Intel Xeon).", "r²SCAN+SOC single point with band energies (10 atoms, 48 k-points, with a search for the band edges over many further k-points): 29 s on 16 vCPUs (Intel Xeon).", "Together these used 17 vCPU-minutes."]}}